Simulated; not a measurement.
{"formula": "BaHTe", "space_group": "R3m", "property": "band gap", "method": {"name": "HSE06, without phonons or spin–orbit coupling, but for the values that name the coupling", "program": "dft", "known_error": "In our tests on 150 semiconductors to which it gave 1 to 4 eV, HSE06 missed the measured gap by 0.3 eV on average, and was up to about 1 eV too narrow in ionic ones."}, "notes": ["The change that spin–orbit coupling makes to the gap is from HSE06 made self-consistent with it.", "In our tests on 16 gaps under 4 eV, HSE06 with the coupling was 0.2 eV narrower than measured on average, and it can be 1 eV narrower in an ionic crystal.", "Coordinates of k are in the reciprocal axes of the conventional cell."], "structure": {"cell": {"a": 4.874, "c": 25.603}, "sites": [["Ba", "3a", 0, 0, 0], ["Ba", "3a", 0, 0, 0.1693], ["H", "3a", 0, 0, 0.3233], ["H", "3a", 0, 0, 0.3531], ["Te", "3a", 0, 0, 0.5832], ["Te", "3a", 0, 0, 0.7533]], "relaxed_in": "r²SCAN+rVV10", "starting_structure": "a calculated one from the Alexandria database"}, "values": {"band_gap_eV": 2.8, "gap_type": "indirect", "valence_top_at": "Γ", "conduction_bottom_at": "zone-boundary point k = (0, 0.5, 1)", "least_direct_gap_eV": 3.07, "least_direct_gap_at": "Γ", "band_gap_with_spin_orbit_eV": 2.63, "least_direct_gap_with_spin_orbit_eV": 2.89}, "ground_state": {"method": "r²SCAN+rVV10", "program": "dft", "energy_above_hull_meV_per_atom": 29, "band_gap_eV": 2.41, "band_gap_with_spin_orbit_eV": 2.25, "magnetic_order": "none"}, "run_times": {"this_property": ["HSE06 single point with band energies, 2 runs (6 atoms): 6 s (25 k-points, bands at 1 k-point) and 21 s (50 k-points, bands at 2 k-points) on 16 vCPUs (Intel Xeon).", "HSE06+SOC single point with band energies (6 atoms, 25 k-points, bands at 1 k-point): 96 s on 16 vCPUs (Intel Xeon).", "Together these used 33 vCPU-minutes."]}}